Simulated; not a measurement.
{"formula": "CuIn5S8", "space_group": "C2", "property": "phonon spectrum", "method": {"name": "harmonic phonons by finite displacements in r²SCAN", "program": "The DFT code for the forces and phonopy 4.13 for the interpolation, with our own scripts for the force constants and sums", "known_error": "In our tests of r²SCAN on insulators without moments, the highest optical frequency at Γ, without any longitudinal shift, was typically 1.3% from the measured one (91 crystals) and the entropy at 298 K 1.2% (62), with nine in ten within about 6 and 4%, but one soft polar mode was 30% too low."}, "notes": ["The force constants are from frozen waves at 6 distinct wavevectors, on a superlattice that is at least 13 Å across.", "The LO–TO splitting is from Born charges and ε∞ found by perturbation theory with r²SCAN.", "The optical frequencies at Γ are without the shift of the longitudinal modes.", "The sums over the modes are given whether or not the crystal survives to each temperature, and leave out anharmonicity and thermal expansion.", "An instability between the calculated wavevectors could be missed, as could a weak one to a uniform strain.", "The Debye temperature is that of a Debye spectrum with the same mean frequency, and can lie far from the usual one, which rests on the sound waves.", "The dispersion's lines are in the reciprocal axes of the conventional cell, and run from Γ up to the wave that doubles the primitive cell. A point with * is interpolated, which is least sure for the lowest branches, and can make a real mode imaginary. At ζ = 0 the longitudinal modes have their shift for that direction.", "Wavevectors q are in the reciprocal axes of the conventional cell. After ≡ comes the shortest equivalent one.", "The remaining notes are on the crystal's structure and ground state.", "r²SCAN puts Cu's and Ag's filled d levels too high, so such a compound's gap is typically 0.6 to 1.1 eV too narrow, and can close."], "values": {"has_imaginary_modes": false, "highest_frequency_cm-1": 355, "optical_frequencies_at_gamma_cm-1": [36, 48, 54, 62, 64, 77, 77, 79, 81, 89, 92, 96, 109, 122, 130, 190, 193, 195, 198, 220, 229, 238, 241, 269, 276, 282, 285, 293, 298, 299, 304, 308, 316, 319, 327, 330, 332, 334, 337], "highest_longitudinal_frequency_at_gamma_cm-1": 355, "frequencies_at_zone_boundary_cm-1": {"q = (0, 0, 1/2)": [27, 27, 45, 49, 61, 62, 65, 65, 78, 81, 83, 84, 89, 94, 94, 98, 119, 127, 192, 193, 195, 200, 217, 231, 232, 240, 275, 282, 285, 286, 292, 301, 304, 311, 313, 315, 322, 328, 330, 331, 340, 350], "q = (1/2, 1/2, 0)": [36, 39, 39, 41, 60, 64, 68, 75, 78, 79, 82, 86, 89, 90, 97, 104, 117, 123, 191, 194, 196, 199, 219, 225, 236, 242, 271, 281, 285, 290, 292, 301, 304, 307, 309, 315, 321, 326, 332, 335, 337, 352], "q = (1, 0, 0) ≡ (0, 1, 0)": [37, 47, 52, 54, 56, 61, 61, 63, 67, 70, 78, 84, 87, 92, 96, 101, 110, 130, 192, 195, 196, 198, 222, 232, 239, 241, 274, 275, 283, 293, 293, 298, 303, 306, 309, 312, 318, 328, 331, 334, 342, 347], "q = (1/2, 1/2, 1/2)": [39, 41, 57, 58, 70, 73, 73, 75, 77, 79, 84, 87, 90, 92, 98, 100, 115, 116, 191, 194, 196, 198, 218, 224, 230, 243, 279, 281, 288, 292, 295, 296, 303, 306, 310, 316, 321, 326, 334, 338, 343, 347], "q = (1, 0, 1/2) ≡ (0, 1, 1/2)": [46, 50, 51, 53, 60, 63, 69, 70, 74, 74, 82, 88, 89, 92, 94, 109, 117, 118, 192, 194, 196, 199, 221, 227, 236, 240, 275, 281, 287, 290, 294, 300, 303, 304, 307, 312, 322, 328, 332, 338, 338, 347]}, "dispersion_cm-1": {"(ζ, 0, 0)": {"ζ = 0": [0, 0, 0, 36, 49, 55, 61, 65, 77, 78, 79, 81, 89, 93, 96, 110, 122, 130, 190, 194, 195, 200, 220, 229, 241, 241, 270, 282, 285, 287, 297, 298, 304, 308, 308, 319, 320, 327, 330, 333, 337, 345], "ζ = 1/2*": [29, 46, 50, 53, 60, 63, 66, 70, 72, 79, 81, 86, 89, 91, 97, 100, 116, 124, 191, 192, 196, 201, 219, 225, 236, 243, 271, 281, 283, 293, 295, 301, 304, 306, 308, 312, 322, 325, 333, 335, 339, 349], "ζ = 1": [37, 47, 52, 54, 56, 61, 61, 63, 67, 70, 78, 84, 87, 92, 96, 101, 110, 130, 192, 195, 196, 198, 222, 232, 239, 241, 274, 275, 283, 293, 293, 298, 303, 306, 309, 312, 318, 328, 331, 334, 342, 347]}, "(0, ζ, 0)": {"ζ = 0": [0, 0, 0, 36, 48, 54, 61, 64, 77, 78, 79, 82, 89, 92, 96, 109, 128, 130, 193, 195, 196, 198, 220, 229, 238, 242, 269, 276, 285, 293, 298, 299, 302, 305, 308, 316, 321, 327, 330, 332, 334, 355], "ζ = 1/2*": [28, 34, 47, 49, 53, 55, 55, 68, 73, 74, 74, 80, 87, 91, 95, 106, 118, 132, 193, 194, 197, 198, 222, 231, 238, 241, 271, 275, 286, 293, 295, 298, 301, 303, 312, 314, 320, 327, 332, 334, 335, 352], "ζ = 1": [37, 47, 52, 54, 56, 61, 61, 63, 67, 70, 78, 84, 87, 92, 96, 101, 110, 130, 192, 195, 196, 198, 222, 232, 239, 241, 274, 275, 283, 293, 293, 298, 303, 306, 309, 312, 318, 328, 331, 334, 342, 347]}, "(0, 0, ζ)": {"ζ = 0": [0, 0, 0, 36, 49, 55, 61, 65, 77, 77, 80, 81, 89, 92, 96, 110, 122, 130, 190, 195, 195, 200, 220, 231, 239, 241, 273, 282, 285, 286, 293, 298, 304, 308, 311, 317, 319, 327, 330, 334, 337, 345], "ζ = 1/4*": [15, 25, 34, 39, 56, 60, 65, 66, 73, 79, 81, 84, 88, 90, 96, 106, 120, 128, 190, 194, 195, 200, 218, 232, 235, 240, 274, 282, 284, 286, 294, 298, 304, 311, 311, 316, 321, 328, 329, 333, 339, 348], "ζ = 1/2": [27, 27, 45, 49, 61, 62, 65, 65, 78, 81, 83, 84, 89, 94, 94, 98, 119, 127, 192, 193, 195, 200, 217, 231, 232, 240, 275, 282, 285, 286, 292, 301, 304, 311, 313, 315, 322, 328, 330, 331, 340, 350]}}, "density_of_states": {"bin_width_cm-1": 20, "percent_of_modes": [0, 3, 8, 13, 12, 5, 2, 0, 0, 9, 2, 5, 2, 3, 11, 10, 11, 3]}, "mean_frequency_cm-1": 191, "mean_frequency_by_element_cm-1": {"Cu": 106, "In": 123, "S": 245}, "debye_temperature_of_the_mean_frequency_K": 367, "widest_gap_cm-1": 58, "branch_groups": [{"branches": 18, "range_cm-1": [0, 132], "kinetic_energy_percent": {"In": 64, "S": 23, "Cu": 12}}, {"branches": 4, "range_cm-1": [190, 201], "kinetic_energy_percent": {"S": 74, "Cu": 18}}, {"branches": 4, "range_cm-1": [217, 244], "kinetic_energy_percent": {"S": 75, "In": 24}}, {"branches": 16, "range_cm-1": [269, 355], "kinetic_energy_percent": {"S": 86, "In": 14}}], "zero_point_energy_meV_per_atom": 35.6, "vibrational_free_energy_meV_per_atom": {"50 K": 35, "100 K": 30, "200 K": 10, "298 K": -19, "600 K": -153, "1000 K": -389}, "vibrational_entropy_J_per_K_mol_atoms": {"50 K": 5.0, "100 K": 12.5, "200 K": 24.7, "298 K": 33.5, "600 K": 50.1, "1000 K": 62.7}, "isochoric_heat_capacity_J_per_K_mol_atoms": {"50 K": 7.8, "100 K": 14.2, "200 K": 20.7, "298 K": 22.8, "600 K": 24.4, "1000 K": 24.7}, "isochoric_specific_heat_at_298_K_J_per_g_K": 0.357, "mean_on_site_force_constant_N_per_m": {"Cu": 54, "In": 157, "S": 129}, "rms_displacement_along_one_axis_at_298_K_Å": {"Cu": 0.146, "In": 0.118, "S": 0.118}, "rms_displacement_along_one_axis_at_0_K_Å": {"Cu": 0.057, "In": 0.043, "S": 0.055}, "rms_displacement_by_axis_at_298_K_Å": {"Cu": {"a": 0.148, "b": 0.147, "c": 0.143}, "In": {"a": 0.121, "b": 0.116, "c": 0.117}, "S": {"a": 0.12, "b": 0.118, "c": 0.116}}}, "measured": ["Measured on CuIn5S8 (thiospinel, F-43m): highest zone-centre phonon 360 cm⁻¹ (film, 300 K, Raman)."], "structure": {"cell": {"a": 7.888, "b": 11.214, "c": 7.883, "beta": 90.17}, "sites": [["Cu", "2a", 0, 0, 0], ["In", "2a", 0, 0.5105, 0], ["In", "2b", 0, 0.501, 0.5], ["In", "2b", 0, 0.9907, 0.5], ["In", "4c", 0.2386, 0.7513, 0.2351], ["S", "4c", 0.0124, 0.3679, 0.2484], ["S", "4c", 0.0146, 0.8768, 0.765], ["S", "4c", 0.2346, 0.1233, 0.0143], ["S", "4c", 0.2483, 0.1335, 0.4899]], "relaxed_in": "r²SCAN", "starting_structure": "a guess, made by putting other elements into another crystal's structure, and relaxing or resizing it with learned potentials"}, "ground_state": {"method": "r²SCAN", "program": "dft", "energy_above_hull_meV_per_atom": 37, "magnetic_order": "none"}, "notes_on_the_results": {"notes": ["The zone's boundary is listed only where a wave doubles the cell. The softest mode there has 68% of its kinetic energy on In and 24% on S, and moves the atoms mostly along a.", "The remaining notes are on the crystal's structure and ground state.", "The crystal lies 37 meV per atom above another structure of this formula, one from the Materials Project in space group F-43m."]}, "run_times": {"this_property": ["r²SCAN single point, 196 runs: from 12 s (14 atoms, 192 k-points) to 2.3 min (28 atoms, 96 k-points) on 16 vCPUs, summing to 3.7 h.", "r²SCAN DFPT permittivity and Born charges with their ground state (14 atoms, 128 k-points, 686-point k-mesh for the density and further k-points of its own for the field's response): 4.9 min on 16 vCPUs (Intel Xeon).", "phonopy, phonon spectrum and thermal properties from given force constants (14 atoms): 3 s on 4 vCPUs (AMD EPYC).", "phonopy, phonon density of states from given force constants (14 atoms): 2 s on 4 vCPUs (AMD EPYC).", "phonopy, phonon dispersion from given force constants (14 atoms): 1 s on 4 vCPUs (AMD EPYC).", "Together these used 61 vCPU-hours."]}}